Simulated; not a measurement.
{"formula": "Ta4MnSi3", "space_group": "I4/mcm", "property": "magnetic moments under pressure", "method": {"name": "r²SCAN, from cells of slightly less and more volume with the shape and atoms relaxed, at 0 K", "program": "dft", "known_error": "In our tests of r²SCAN on three strongly magnetic metals, the net moment's fall with pressure was within 12% of the measured one in two of them, but three times too small in YFe₂, and in 29 crystals whose d ln m/d ln V was 1 or more, another meta-GGA found no magnetic order in half, and typically differed by a factor of two in the rest."}, "notes": ["The values leave out spin–orbit coupling.", "The remaining notes are on the crystal's structure and ground state.", "r²SCAN can give a metal moments that are too large, or that the real one lacks, and can choose the wrong order."], "caution": "The crystal's structure or ground state is in some doubt; see the notes after the results.", "values": {"log_moment_slope_with_log_volume": 1.47, "hydrostatic_bulk_modulus_GPa": 202}, "structure": {"cell": {"a": 9.889, "c": 4.934}, "sites": [["Ta", "16k", 0.0809, 0.2179, 0], ["Mn", "4b", 0, 0.5, 0.25], ["Si", "4a", 0, 0, 0.25], ["Si", "8h", 0.1556, 0.6556, 0]], "relaxed_in": "r²SCAN", "starting_structure": "a guess, made by putting other elements into a known structure and scaling its cell"}, "ground_state": {"method": "r²SCAN", "program": "dft", "energy_above_hull_meV_per_atom": 48, "magnetic_order": "antiferromagnetic"}, "notes_on_the_results": {"notes": ["With 2% less and more volume (steps of 0.02 in ln V), and the shape and atoms relaxed, in the same magnetic order, the pressure changes by +4.22 and −3.87 GPa, which is a bulk modulus of 202 GPa. Each 1% of volume changes a by 0.32% and c by 0.36%.", "The integral of the spin density's size, which is 0.47 μB per atom, changes by −2.99% when squeezed and by +2.88% when stretched, so d ln m/d ln V is 1.47.", "The remaining notes are on the crystal's structure and ground state.", "A non-collinear magnetic order, of which none was calculated, is likely to be lower.", "In its magnetic order, a distortion shifts atoms by up to 0.01 Å, which is averaged out in the structure that is given."]}, "run_times": {"this_property": ["r²SCAN relaxation in a fixed cell, 5 runs (64 atoms, 5×5×5 k-mesh, spin-polarised): from 2.6 min to 6.6 min (both of those: 4 steps) on 16 vCPUs, summing to 20 min."]}}